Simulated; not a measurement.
{"series": "Guests making the same hops into vacancies of amorphous TiB₂, in which only the guest changes", "guest": "La", "host": "amorphous TiB₂", "what": "One La atom on a site of Ti, hopping into a vacancy of that site's element beside it. A real glass needn't diffuse by vacancies, which can close up, above all when it's warm.", "method": "Plane-wave PAW DFT in our DFT code, in neutral cells at the host's own lattice, with a Gaussian smearing of 0.1 eV and no vibrational terms. r²SCAN relaxed the atoms to about 0.025 eV/Å, and ran climbing-image elastic bands to 0.06, at the one k-point (¼, ¼, ¼) and without the program's default test that a top has only one unstable direction. Its energies are single points with a search for lower electronic states, on a shifted 2×2×2 mesh, with a smooth cutoff centred on 510 eV, and are extrapolated to no smearing. PBEsol and RPBE have the same structures, scaled to the host's volume in that functional, with no relaxation or search of their own, so a very low barrier can come out negative. They start from r²SCAN's state, or for a foreign guest from V to Ni afresh, with a moment on it.", "search": "The learned potential PET-MAD-S 1.6 tried 24 random vacancies, each with up to three of its nearest like atoms. 24 stayed open at both ends of a hop with a barrier, and each took its easiest such hop. r²SCAN ran 12 of them for the host's own atom, and these are among those that it confirmed. So they aren't a fair sample of all its sites, and probably favour that atom over a guest. A guest starts from that atom's band. The potential also relaxed three bowed paths for it, and r²SCAN ran the lowest that went another way, if that was about as low. Other neighbours' hops, and the vacancy's way back round the guest, weren't tried.", "definitions": "The substitution energy is that of exchanging a host atom for the guest, with both elements as reservoirs. It and the binding count from any lower state to which the host relaxed once its atom was put back (host_settled_by_eV). A vacancy's formation energy is against its own element too. The binding is positive where the guest makes the vacancy cheaper to form. The barrier is the path's top over its start. The activation over the host's own atom is the guest's barrier, less that atom's on the same hop and less the binding. An element's reference is its crystal, relaxed in each functional: double hexagonal close-packed La; hexagonal close-packed Ti. A rate is (kT/h) exp(−barrier/kT), with that prefactor assumed, for a guest that is already at the start. It ignores the hop back, and so is no rate of diffusion. Neighbours lie within 0.45 Å of the sum of the two covalent radii. Charges and volumes are Bader's, and are null where the program warned of unstable basins at or beside the guest, and for Be, whose charges proved erratic. Moments are Hirshfeld's, and in a host that is otherwise no magnet a small one on the cell alone may be an artefact. atoms_near lists those within 3.6 Å of the guest, by their x, y and z from it in Å. band is at the one k-point, and gives each image's distance of the guest from its start in Å, and its energy in eV. Of the other bands, an unfinished one was usually stopped as too high, so its top is no saddle, and one to no well ends under 0.05 eV below its top. band's_warnings are the program's own codes. estimated_change_at_a_relaxed_volume_eV comes from the pressures and the bulk modulus, and isn't included in any value.", "lab_check": "This sort of host hasn't been checked. In metallic glasses, changes between guests in the main method's mean activation over the host's own atom missed those in measured activation energies of diffusion by 105% of their size.", "known_errors": "Sites differ, and one guest's barriers in one host scatter by a median 60% of their mean. A missed path leaves a barrier too high. Twice as many bowed paths from another seed moved 48 barriers by a mean of 0.000 eV (0.0% of their mean size). Going from the one k-point to the mesh moved 1309 barriers of voids and vacancies by a mean of 0.05 eV (5% of their mean size), and a 3×3×3 mesh then moved 16 voids' barriers by a mean of 0.02 eV (1% of their mean size). VASP's r²SCAN, on the same structures, differed from 23 barriers by a mean of 0.005 eV (0.5% of their mean size). The test of a top's order left 13 voids' barriers unchanged, 12 of them in metallic glasses. Three more, in trial cells of nitrides, gave no comparison, as the repeat found a lower start. No larger cell was tried.", "the_host": {"cells": "3 periodic cells with no surface, chosen from four or five for a low energy and no strong Bragg peak, though so small a cell can be partly ordered or demixed. Learned potentials quenched them from the melt (NEP89, under 1 GPa, at about 100 and 500 K/ps). The learned PET-MAD-S 1.6 annealed each briefly and kept whichever of 450 or more local disturbances, swaps of unlike atoms among them, lowered it, and r²SCAN relaxed it to about zero stress. Such a glass can still settle further, and a deposited film can be more porous, less pure or crystalline.", "atoms_in_a_cell": {"B": 80, "Ti": 40}, "in_r²SCAN_without_spin": {"density_g_cm3": 4.17, "one_cell's_rough_bulk_modulus_GPa": 210, "states_at_the_Fermi_level_per_eV_and_atom": 0.28, "mean_Bader_charges_e": {"B": -0.72, "Ti": 1.43}}}, "over_the_hops": {"on_Ti_sites": {"substitution_energy_eV": {"count": 4, "mean": {"r²SCAN": 3.46, "PBEsol": 3.48, "RPBE": 3.25}, "r²SCAN's_range": [2.39, 4.88], "r²SCAN's_standard_error": 0.52, "methods'_agreement_beyond_0.05_eV": {"on_each_member's_sign": {"agree": 4, "disagree": 0}, "on_each_pair's_order": {"agree": 6, "disagree": 0}}}, "binding_to_the_vacancy_eV": {"count": 3, "mean": {"r²SCAN": 0.92, "PBEsol": 0.95, "RPBE": 0.85}, "r²SCAN's_range": [0.31, 1.43], "r²SCAN's_standard_error": 0.33, "methods'_agreement_beyond_0.05_eV": {"on_each_member's_sign": {"agree": 3, "disagree": 0}, "on_each_pair's_order": {"agree": 2, "disagree": 1}}}, "barrier_eV": {"count": 3, "mean": {"r²SCAN": 0.68, "PBEsol": 0.83, "RPBE": 0.69}, "r²SCAN's_range": [0.15, 1.24], "r²SCAN's_standard_error": 0.32, "methods'_agreement_beyond_0.05_eV": {"on_each_member's_sign": {"agree": 3, "disagree": 0}, "on_each_pair's_order": {"agree": 3, "disagree": 0}}}, "activation_over_the_host's_own_atom_eV": {"count": 3, "mean": {"r²SCAN": -1.96, "PBEsol": -1.86, "RPBE": -1.84}, "r²SCAN's_range": [-3.44, -0.56], "r²SCAN's_standard_error": 0.83, "methods'_agreement_beyond_0.05_eV": {"on_each_member's_sign": {"agree": 3, "disagree": 0}, "on_each_pair's_order": {"agree": 3, "disagree": 0}}}}}, "hops": [{"hop": 1, "cell": 2, "between_sites_of": "Ti", "no_barrier": "From both sites the guest relaxed to within 1 Å of one place, so it makes no hop between them.", "no_binding": "Beside the vacancy the guest led to an arrangement that is lower for the host's own atom too, and that gain would count as binding.", "doubts": ["Some of these results are doubtful; see the notes after them."], "substitution_energy_eV": {"r²SCAN": 3.25, "PBEsol": 3.38, "RPBE": 3.08}, "barrier_of_the_host's_own_atom_eV": {"r²SCAN": 1.7, "PBEsol": 1.71, "RPBE": 1.64}, "vacancy's_formation_energy_with_no_guest_eV": {"r²SCAN": 2.41, "PBEsol": 2.81, "RPBE": 2.27}, "in_r²SCAN": {"with_no_vacancy": {"distance_from_the_site_Å": 0.6, "neighbours": {"B": {"count": 12, "shortest_Å": 2.63, "mean_Å": 2.79}, "Ti": {"count": 10, "shortest_Å": 2.87, "mean_Å": 3.41}}, "charge_e": 1.21, "volume_Å³": 18.3, "moment_μB": 0.1, "cell's_moment_μB": 0.8}, "at_the_start": {"neighbours": {"B": {"count": 11, "shortest_Å": 2.4, "mean_Å": 2.68}, "Ti": {"count": 9, "shortest_Å": 3.1, "mean_Å": 3.43}}, "charge_e": 1.33, "volume_Å³": 18.2, "moment_μB": 0.0, "atoms_near": "B -1.55 0.91 -1.59; B 0.34 1.74 1.74; B 1.77 0.75 1.75; B -0.54 -1.71 1.89; B 2.58 -0.27 0.35; B 0.36 -2.56 0.59; B 1.98 -1.87 -0.07; B -2.22 -0.78 -1.42; B -1.81 2.09 -0.35; B 1.62 2.27 0.76; B 2.54 1.33 -0.61; Ti -1.90 -2.44 0.06; Ti 0.73 1.99 -2.28; Ti 0.22 0.08 3.23; Ti 1.82 -1.71 2.21; Ti -0.59 -0.47 -3.29; Ti 0.77 -2.73 -1.88"}}, "notes_on_the_results": {"doubts": ["At the start, a host atom lies over 1 Å from its place in the hop of the host's own atom."]}}, {"hop": 2, "cell": 2, "between_sites_of": "Ti", "barrier_eV": {"r²SCAN": 1.24, "PBEsol": 1.28, "RPBE": 1.21}, "end_over_start_eV": {"r²SCAN": -2.72, "PBEsol": -2.79, "RPBE": -2.47}, "substitution_energy_eV": {"r²SCAN": 2.39, "PBEsol": 2.28, "RPBE": 2.24}, "binding_to_the_vacancy_eV": {"r²SCAN": 0.31, "PBEsol": 0.28, "RPBE": 0.27}, "activation_over_the_host's_own_atom_eV": {"r²SCAN": -0.56, "PBEsol": -0.46, "RPBE": -0.56}, "barrier_of_the_host's_own_atom_eV": {"r²SCAN": 1.49, "PBEsol": 1.47, "RPBE": 1.5}, "vacancy's_formation_energy_with_no_guest_eV": {"r²SCAN": 3.32, "PBEsol": 3.61, "RPBE": 3.05}, "log10_of_the_hop's_rate_per_s": {"100 °C": {"r²SCAN": -3.9, "PBEsol": -4.5, "RPBE": -3.4, "spread": 1.1}, "400 °C": {"r²SCAN": 3.8, "PBEsol": 3.5, "RPBE": 4.1, "spread": 0.6}}, "in_r²SCAN": {"with_no_vacancy": {"distance_from_the_site_Å": 0.3, "neighbours": {"B": {"count": 12, "shortest_Å": 2.59, "mean_Å": 2.8}, "Ti": {"count": 8, "shortest_Å": 2.83, "mean_Å": 3.24}}, "charge_e": 1.17, "volume_Å³": 18.2, "moment_μB": 0.0}, "at_the_start": {"neighbours": {"B": {"count": 14, "shortest_Å": 2.59, "mean_Å": 2.9}, "Ti": {"count": 7, "shortest_Å": 2.8, "mean_Å": 3.24}}, "charge_e": 1.23, "volume_Å³": 18.5, "moment_μB": 0.0, "atoms_near": "B 2.16 -0.26 1.41; B -2.36 -0.70 0.91; B 2.58 0.50 -0.28; B -0.56 2.60 0.21; B 1.29 -1.17 -2.11; B 0.48 2.44 -1.21; Ti -1.16 -2.20 -1.30; B -2.07 1.86 0.60; B -2.81 0.53 -0.32; Ti -0.65 -1.92 2.07; B 0.94 0.75 2.73; Ti 1.80 2.11 1.18; B 2.05 1.94 -1.06; Ti -0.53 -0.09 -3.09; B -2.45 -0.13 -1.96; B -2.11 0.37 2.31; B 1.67 -1.71 2.22; Ti -1.77 2.16 -1.70; B 1.17 -2.72 -1.54; B -0.66 0.08 3.32"}, "at_the_top": {"neighbours": {"B": {"count": 10, "shortest_Å": 2.39, "mean_Å": 2.78}, "Ti": {"count": 7, "shortest_Å": 2.93, "mean_Å": 3.41}}, "volume_Å³": 19.9, "moment_μB": 0.0, "atoms_near": "B 0.09 -0.18 -2.38; B 0.60 0.91 2.14; B 1.51 1.88 -0.46; B -0.17 -1.75 -1.81; B 0.54 -0.76 2.67; B 2.02 1.62 1.19; Ti -1.71 -0.84 2.23; B -2.81 0.37 0.79; Ti -2.65 -1.00 -1.26; B 0.03 -2.31 2.09; B -2.80 1.21 -0.69; B 2.89 1.04 -0.86; Ti 0.40 3.17 1.11; Ti -1.23 -3.16 0.30; Ti 1.54 1.47 -2.71; B 0.84 -3.03 -1.46; B -0.53 1.98 2.79; Ti -1.80 1.00 -2.93; B 0.90 3.23 -1.25; B -0.37 0.43 3.55"}, "moving_most_across_the_top": "the guest", "at_the_end": {"neighbours": {"B": {"count": 14, "shortest_Å": 2.63, "mean_Å": 2.84}, "Ti": {"count": 8, "shortest_Å": 3.36, "mean_Å": 3.67}}, "charge_e": 1.58, "volume_Å³": 18.9, "moment_μB": 0.0}, "jump_Å": 3.72, "neighbours_left_behind": 14, "other_atoms_that_moved_over_1_Å": ["B 1.3", "Ti 1.0"], "band": [[0.0, 0.0], [0.1, 0.13], [0.3, 0.32], [0.5, 0.76], [0.8, 1.15], [1.2, 1.23], [1.7], [2.4, 0.36], [2.9, -1.12], [3.4, -2.27], [3.7, -2.58]], "other_bands'_tops_eV": ["1.37"], "moved_with_spin": false, "rise_in_the_cell's_pressure_from_start_to_top_GPa": 0.44, "estimated_change_at_a_relaxed_volume_eV": {"barrier": -0.04}}}, {"hop": 3, "cell": 3, "between_sites_of": "Ti", "barrier_eV": {"r²SCAN": 0.64, "PBEsol": 0.68, "RPBE": 0.61}, "end_over_start_eV": {"r²SCAN": -0.31, "PBEsol": -0.14, "RPBE": -0.28}, "substitution_energy_eV": {"r²SCAN": 3.3, "PBEsol": 3.58, "RPBE": 3.16}, "binding_to_the_vacancy_eV": {"r²SCAN": 1.0, "PBEsol": 1.31, "RPBE": 1.02}, "activation_over_the_host's_own_atom_eV": {"r²SCAN": -1.87, "PBEsol": -2.15, "RPBE": -1.87}, "barrier_of_the_host's_own_atom_eV": {"r²SCAN": 1.51, "PBEsol": 1.51, "RPBE": 1.46}, "vacancy's_formation_energy_with_no_guest_eV": {"r²SCAN": 3.97, "PBEsol": 4.35, "RPBE": 3.72}, "log10_of_the_hop's_rate_per_s": {"100 °C": {"r²SCAN": 4.2, "PBEsol": 3.8, "RPBE": 4.6, "spread": 0.8}, "400 °C": {"r²SCAN": 8.3, "PBEsol": 8.1, "RPBE": 8.6, "spread": 0.5}}, "in_r²SCAN": {"with_no_vacancy": {"distance_from_the_site_Å": 0.5, "neighbours": {"B": {"count": 12, "shortest_Å": 2.52, "mean_Å": 2.8}, "Ti": {"count": 9, "shortest_Å": 2.94, "mean_Å": 3.38}}, "charge_e": 1.33, "volume_Å³": 18.0, "moment_μB": 0.0}, "at_the_start": {"neighbours": {"B": {"count": 14, "shortest_Å": 2.4, "mean_Å": 2.79}, "Ti": {"count": 8, "shortest_Å": 3.21, "mean_Å": 3.52}}, "charge_e": 1.41, "volume_Å³": 17.8, "moment_μB": 0.0, "atoms_near": "B -1.24 1.65 -1.23; B 1.92 -0.01 1.51; B 1.27 0.34 -2.12; B -2.29 0.32 -1.08; B -2.25 -1.34 -0.65; B 1.21 -1.52 1.87; B -0.01 1.30 -2.42; B -0.63 1.40 2.28; B -1.19 -0.20 2.53; B 1.12 1.67 2.06; B 1.54 -1.40 -2.02; B -0.95 2.94 -0.12; Ti 3.11 0.02 -0.76; B -1.76 2.41 1.29; Ti 1.66 -2.79 0.01; Ti -1.44 -2.51 1.51; Ti -3.07 0.16 1.23; B -2.00 -1.20 -2.38; B 2.76 1.43 1.66"}, "at_the_top": {"neighbours": {"B": {"count": 12, "shortest_Å": 2.48, "mean_Å": 2.77}, "Ti": {"count": 8, "shortest_Å": 2.93, "mean_Å": 3.57}}, "charge_e": 1.47, "volume_Å³": 18.5, "moment_μB": 0.0, "atoms_near": "B 1.22 -1.61 1.44; B 0.31 0.69 2.42; B -2.32 0.44 -1.00; B -1.10 -0.09 -2.33; B -2.06 1.67 0.13; B 1.76 -0.12 2.09; B 2.40 1.17 -0.85; B -1.36 0.39 2.43; Ti 2.62 -1.24 -0.42; B 0.09 -1.41 -2.57; B 1.28 2.28 -1.34; B -2.32 -1.15 -1.41; B 0.95 -2.67 -1.71; Ti -1.58 2.26 -1.98; Ti -3.27 -0.56 0.96; B -1.95 -1.24 2.57; Ti 1.44 0.77 -3.06; B -2.60 1.56 1.75; B 2.25 2.72 0.07; B 1.75 -1.52 -2.71; B 0.37 -2.78 2.21"}, "moving_most_across_the_top": "the guest", "at_the_end": {"neighbours": {"B": {"count": 14, "shortest_Å": 2.45, "mean_Å": 2.81}, "Ti": {"count": 9, "shortest_Å": 3.1, "mean_Å": 3.57}}, "charge_e": 1.41, "volume_Å³": 18.1, "moment_μB": 0.0}, "jump_Å": 2.3, "neighbours_left_behind": 12, "other_atoms_that_moved_over_1_Å": ["B 1.2", "B 1.1"], "band": [[0.0, 0.0], [0.2, 0.12], [0.3, 0.5], [0.4, 0.37], [0.7, 0.48], [1.4, 0.64], [2.2, 0.15], [2.3, -0.34]], "band's_warnings": ["neb_end_point"], "moved_with_spin": false, "rise_in_the_cell's_pressure_from_start_to_top_GPa": 0.51, "estimated_change_at_a_relaxed_volume_eV": {"barrier": -0.05}}, "notes_on_the_results": {"doubts": ["At the end, a host atom lies over 1 Å from its place in the hop of the host's own atom."]}}, {"hop": 4, "cell": 3, "between_sites_of": "Ti", "barrier_eV": {"r²SCAN": 0.15, "PBEsol": 0.52, "RPBE": 0.26}, "end_over_start_eV": {"r²SCAN": -0.45, "PBEsol": -0.06, "RPBE": -0.36}, "substitution_energy_eV": {"r²SCAN": 4.88, "PBEsol": 4.68, "RPBE": 4.54}, "binding_to_the_vacancy_eV": {"r²SCAN": 1.43, "PBEsol": 1.25, "RPBE": 1.27}, "activation_over_the_host's_own_atom_eV": {"r²SCAN": -3.44, "PBEsol": -2.98, "RPBE": -3.09}, "barrier_of_the_host's_own_atom_eV": {"r²SCAN": 2.16, "PBEsol": 2.25, "RPBE": 2.08}, "vacancy's_formation_energy_with_no_guest_eV": {"r²SCAN": 3.67, "PBEsol": 3.9, "RPBE": 3.43}, "log10_of_the_hop's_rate_per_s": {"100 °C": {"r²SCAN": 10.9, "PBEsol": 5.9, "RPBE": 9.4, "spread": 5.0}, "400 °C": {"r²SCAN": 12.0, "PBEsol": 9.3, "RPBE": 11.2, "spread": 2.7}}, "in_r²SCAN": {"with_no_vacancy": {"distance_from_the_site_Å": 0.3, "neighbours": {"B": {"count": 9, "shortest_Å": 2.43, "mean_Å": 2.61}, "Ti": {"count": 9, "shortest_Å": 2.7, "mean_Å": 3.22}}, "charge_e": 1.04, "volume_Å³": 17.5, "moment_μB": 0.0}, "at_the_start": {"neighbours": {"B": {"count": 11, "shortest_Å": 2.44, "mean_Å": 2.72}, "Ti": {"count": 9, "shortest_Å": 2.62, "mean_Å": 3.4}}, "charge_e": 1.21, "volume_Å³": 18.2, "moment_μB": 0.0, "atoms_near": "B 2.11 1.21 -0.23; B -0.70 -1.54 1.79; Ti 1.90 -0.02 1.81; B -2.15 1.10 1.05; B -2.16 1.31 -0.79; B -1.11 -2.40 0.39; B -1.80 0.13 -1.99; B -0.25 -0.38 -2.67; B 0.77 -1.68 -2.13; B 0.35 -2.71 -0.74; B -1.56 2.47 0.42; B 1.38 2.76 -0.19; Ti -0.17 2.10 -2.30; Ti 1.96 0.28 -2.55; Ti -1.54 -2.25 -1.91; Ti -3.20 -0.93 0.42; Ti -1.46 -0.01 3.23; B -0.04 3.57 -0.43"}, "at_the_top": {"neighbours": {"B": {"count": 11, "shortest_Å": 2.33, "mean_Å": 2.86}, "Ti": {"count": 8, "shortest_Å": 2.71, "mean_Å": 3.53}}, "volume_Å³": 19.5, "moment_μB": 0.0, "atoms_near": "B -2.23 0.63 0.25; B 2.25 0.43 -0.88; B -0.12 -2.19 1.43; Ti 2.16 -1.11 1.19; B -2.36 0.26 -1.42; B 1.69 2.06 -0.80; B -1.79 2.19 0.52; B -0.67 -2.90 -0.05; B -1.54 -0.61 -2.53; B 1.48 0.38 2.72; Ti 0.32 1.38 -2.79; B 0.37 2.99 -1.05; B 0.04 -1.07 -3.08; B -0.63 3.32 0.31; Ti -0.34 -0.69 3.38; Ti -3.01 -1.71 -0.19; B -3.28 0.13 1.40"}, "moving_most_across_the_top": "the guest", "at_the_end": {"neighbours": {"B": {"count": 12, "shortest_Å": 2.44, "mean_Å": 2.83}, "Ti": {"count": 9, "shortest_Å": 2.86, "mean_Å": 3.51}}, "charge_e": null, "moment_μB": 0.0}, "jump_Å": 2.21, "neighbours_left_behind": 10, "other_atoms_that_moved_over_1_Å": ["B 1.1", "Ti 1.1"], "band": [[0.0, 0.0], [0.1, 0.06], [0.2, 0.15], [0.3, 0.19], [1.0, 0.22], [1.7, -0.06], [2.2, -0.29]], "moved_with_spin": false, "rise_in_the_cell's_pressure_from_start_to_top_GPa": 1.54, "estimated_change_at_a_relaxed_volume_eV": {"barrier": -0.15}}, "notes_on_the_results": {"doubts": ["At the end, a host atom lies over 1 Å from its place in the hop of the host's own atom."]}}], "run_times": ["r²SCAN relaxations and elastic bands in our DFT code, for a hop into a vacancy, 4 runs (119 atoms): 24 to 36 s each on one H200.", "searches for lower electronic states, and single points in r²SCAN, PBEsol and RPBE, in our DFT code, 6 runs (119 to 120 atoms): 23 to 74 s each on one H200.", "a search for paths on the learned potential PET-MAD-S 1.6, 4 runs (119 atoms): 485 to 921 s each on 4 vCPUs (AMD EPYC).", "r²SCAN relaxations and elastic bands in our DFT code, for a hop into a vacancy, 4 runs (119 atoms): 16 to 65 s each on one H100.", "searches for lower electronic states, and single points in r²SCAN, PBEsol and RPBE, in our DFT code, 9 runs (119 to 120 atoms): 23 to 63 s each on one H100.", "r²SCAN relaxations in our DFT code, of a guest on the host's site, 4 runs (120 atoms): 84 to 157 s each on 8 vCPUs (AMD EPYC 9755).", "r²SCAN relaxation of an element's crystal in our DFT code, 2 runs (2 to 4 atoms): 12 to 338 s each on 8 vCPUs (AMD EPYC).", "PBEsol relaxation of an element's crystal in our DFT code, 2 runs (2 to 4 atoms): 8 to 19 s each on 8 vCPUs (AMD EPYC).", "RPBE relaxation of an element's crystal in our DFT code, 2 runs (2 to 4 atoms): 8 to 20 s each on 8 vCPUs (AMD EPYC)."]}